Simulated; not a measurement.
{"property": "migration barrier of a dopant or an impurity", "host": "SrTiO3", "host_structure": "tetragonal", "guest": "Br", "defect": "interstitial Br", "charge": 1, "unpaired_electrons": 0, "choice_of_charge": "A rough first look in r²SCAN tried the charges +1 and −1. This one was taken as the lowest of those over part of the gap. It needn't be the stable one at a given Fermi level.", "definition": "The highest point of the lowest path that was found on which the guest can travel without end in at least one direction, counted from the defect's lowest form (a form is a relaxed local minimum), at a fixed charge and spin. As for diffusion in equilibrium, the path needn't pass through that form, though a guest that starts there has to get out of it first. The guest may take a host atom's site while that atom stays beside it (within 3.3 Å for the lowest form, unless the path has a lower one, and about 4.7 Å on the way, or 0.3 Å more in the larger cell). It leaves out the energy to form the defect, and any trapping at others.", "method": "Plane-wave PAW DFT in our DFT code, on the host's r²SCAN lattice, with the supercell fixed and all atoms free. Forms were relaxed from many starts and joined by climbing-image elastic bands, in r²SCAN at 420 eV, in 80 sites with one mean-value k-point. The search then went on from its low forms and hops in 270 sites with one mean-value k-point. In all it took 241 relaxations and 250 bands in r²SCAN. r²SCAN's barrier is from single points on the deciding structures, at 520 eV with 2×2×2 k-points. HSE06's adds to each of those the change from r²SCAN to HSE06 in the 80-site cell, where both relaxed the forms and the bands. HSE06 had no search of its own. The barrier has no spin polarisation. Single points at 420 eV, with the searches' k-points, then tested the lowest form and the highest saddle against r²SCAN's triplet and, if that lay under 2.5 eV above, against a start with opposite spins. Warnings about magnetism can come from those. A charged cell has a uniform background, and no correction, which would nearly cancel in a barrier. There is no zero-point, thermal, spin–orbit or added dispersion term.", "known_errors": "Against measured barriers of interstitials, r²SCAN missed 13 in covalent semiconductors, mostly silicon, by 0.11 eV on average (at worst 0.75 too low); 5 of H, Li and He in TiO₂, SnO₂ and In₂O₃ by 0.42 eV on average (at worst 1.15 too low); and 10 loosely measured ones, most in nitrides, by 0.43 eV on average (at worst 1.15 too low). HSE06 did about as well. None was of a halogen or in HfO₂, ZrO₂ or Al₂O₃, and a measured barrier can include trapping or be along a harder direction. The search can miss a lower form or path. A second one, with other random starts and twice the effort, moved 3 of 97 barriers by over 0.1 eV. VASP, on the same structures, came within 0.02 eV of 18 r²SCAN barriers of closed-shell defects in hosts with a gap, on average, and 0.11 at worst.", "doubts": ["Some of these results are doubtful; see the notes after them."], "migration_barrier_eV": {"r2SCAN": 1.2, "HSE06": 1.38}, "r2SCAN_barrier_is_for_travel": "in all three dimensions, to within about 0.05 eV", "directions": {"about": "These are r²SCAN's as relaxed, and those by extent count from form A. Directions and planes are in the conventional cell, and stand for their equivalents, which together may span more dimensions than one path does. All but the lowest had a lighter search, and so are upper bounds.", "r2SCAN_barriers_by_extent_of_travel_eV": {"within the (0 0 1) plane": 1.19, "in all three dimensions": 1.22}}, "path": {"about": "Structures and energies here are r²SCAN's as relaxed, before the final single points, and energies count from form A. A letter stands for all of a form's copies by symmetry, and a hop may be taken either way. Up to five of the lowest forms are listed, with those on the path. Other atoms than those named may lie well off their sites.", "forms": {"A": {"r2SCAN_energy_eV": 0.0, "is": "Br on a site of O, with a displaced O atom 2.8 Å from it. Nearest to the guest are 2 Ti at 2.41 to 2.42 Å, 9 O at 2.84 to 3.00 Å and 2 Sr at 2.85 to 2.94 Å."}, "B": {"r2SCAN_energy_eV": 0.05, "is": "Br on a site of O, with a displaced O atom 2.8 Å from it. Nearest to the guest are 2 Ti at 2.41 to 2.42 Å, 9 O at 2.82 to 2.97 Å and 3 Sr at 2.85 to 3.01 Å."}, "C": {"r2SCAN_energy_eV": 0.09, "is": "Br on a site of O, with a displaced O atom 3.0 Å from it. Nearest to the guest are 2 Ti at 2.39 to 2.43 Å, 2 Sr at 2.88 to 2.94 Å and 7 O at 2.90 to 2.98 Å."}, "D": {"r2SCAN_energy_eV": 0.14, "is": "Br on a site of O, with a displaced O atom 3.0 Å from it. Nearest to the guest are 2 Ti at 2.39 to 2.43 Å, 3 Sr at 2.86 to 2.98 Å and at least 7 O at 2.88 to 2.98 Å."}, "E": {"r2SCAN_energy_eV": 0.14, "is": "Br 0.3 Å from a site of O, with a displaced O atom 3.0 Å from it. Nearest to the guest are 2 Ti at 2.39 to 2.43 Å, 3 Sr at 2.86 to 2.98 Å and 6 O at 2.88 to 2.98 Å."}, "F": {"r2SCAN_energy_eV": 0.25, "is": "Br 0.3 Å from a site of O, with a displaced O atom 2.8 Å from it. Nearest to the guest are 2 Ti at 2.41 to 2.43 Å, 8 O at 2.75 to 2.98 Å and 3 Sr at 2.81 to 3.01 Å."}, "G": {"r2SCAN_energy_eV": 0.25, "is": "Br 0.3 Å from a site of O, with a displaced O atom 2.8 Å from it. Nearest to the guest are 2 Ti at 2.41 to 2.43 Å, 8 O at 2.76 to 3.00 Å and 3 Sr at 2.80 to 2.99 Å."}, "H": {"r2SCAN_energy_eV": 0.34, "is": "Br 0.5 Å from a site of O, with a displaced O atom 3.8 Å from it. Nearest to the guest are 2 Ti at 2.41 to 2.43 Å, 7 O at 2.60 to 2.98 Å and 2 Sr at 2.74 to 2.85 Å."}, "I": {"r2SCAN_energy_eV": 0.36, "is": "Br 0.5 Å from a site of O, with a displaced O atom 3.7 Å from it. Nearest to the guest are 2 Ti at 2.40 to 2.43 Å, 7 O at 2.64 to 2.95 Å and 2 Sr at 2.75 to 2.87 Å."}, "J": {"r2SCAN_energy_eV": 0.96, "is": "Br between the sites. Nearest to the guest are 1 O at 1.85 Å and 1 O at 2.16 Å."}, "K": {"r2SCAN_energy_eV": 0.97, "is": "Br between the sites. Nearest to the guest are 1 O at 1.85 Å and 1 O at 2.17 Å."}, "L": {"r2SCAN_energy_eV": 1.06, "is": "Br 0.8 Å from a site of O, with a displaced O atom 1.8 Å from it. Nearest to the guest are 1 O at 1.82 Å and 1 O at 2.25 Å."}, "M": {"r2SCAN_energy_eV": 1.07, "is": "Br 0.8 Å from a site of O, with a displaced O atom 1.8 Å from it. Nearest to the guest are 1 O at 1.81 Å."}}, "hops": [{"hop": 1, "between": ["A", "G"], "largest_moves": "O by 1.1 Å", "r2SCAN_energies_along_it_eV": [0.0, 0.06, 0.9, 0.23, 0.25]}, {"hop": 2, "between": ["J", "G"], "largest_moves": "O by 2.0 Å and Br by 1.1 Å", "r2SCAN_energies_along_it_eV": [0.95, 1.01, 1.06, 1.19, 0.38, 0.39, 0.26, 0.26], "is_the_highest": true}, {"hop": 3, "between": ["J", "M"], "largest_moves": "O by 0.7 Å and Br by 0.7 Å", "r2SCAN_energies_along_it_eV": [0.98, 0.97, 1.08, 1.06, 1.05]}, {"hop": 4, "between": ["L", "M"], "largest_moves": "Br by 1.3 Å", "r2SCAN_energies_along_it_eV": [1.09, 1.11, 1.15, 1.16, 1.11, 1.06]}, {"hop": 5, "between": ["L", "K"], "largest_moves": "Br by 0.6 Å and O by 0.6 Å", "r2SCAN_energies_along_it_eV": [1.08, 1.06, 1.07, 0.95, 0.96]}, {"hop": 6, "between": ["F", "G"], "largest_moves": "O by 0.5 Å and Br by 0.4 Å", "r2SCAN_energies_along_it_eV": [0.25, 0.24, 0.25, 0.24, 0.25]}, {"hop": 7, "between": ["I", "F"], "largest_moves": "O by 0.6 Å", "r2SCAN_energies_along_it_eV": [0.36, 0.36, 0.26, 0.24, 0.25]}, {"hop": 8, "between": ["I", "H"], "largest_moves": "O by 0.8 Å", "r2SCAN_energies_along_it_eV": [0.36, 0.38, 0.42, 0.38, 0.34]}, {"hop": 9, "between": ["C", "H"], "largest_moves": "O by 1.1 Å and O by 1.0 Å", "r2SCAN_energies_along_it_eV": [0.12, 0.15, 0.16, 0.25, 0.42, 0.73, 0.45, 0.35]}, {"hop": 10, "between": ["C", "C"], "largest_moves": "O by 1.8 Å", "r2SCAN_energies_along_it_eV": [0.11, 0.15, 0.93, 0.23, 0.16, 0.15, 0.12]}], "a_sequence_of_hops_that_repeats": [1, 2, 3, 4, 5, 5, 4, 3, 2, 6, 7, 8, 9, 10, 9, 8, 7, 6, 1], "at_the_highest_saddle": "Nearest to the guest are 1 O at 1.99 Å and 1 Ti at 2.40 Å.", "in_HSE06": "Its value is from another path than this one, which comes close in r²SCAN."}, "r2SCAN_as_relaxed_by_sites_in_the_supercell_eV": {"80": 1.1, "270": 1.19, "80, for the larger cell's form and saddle": 1.09}, "structures": {"about": "The cells are the host's r²SCAN ones. The atoms are those within 4.5 Å of the guest, in Å from it, as r²SCAN relaxed them. The saddle needn't lie beside the lowest form.", "space_group": "I4/mcm (140)", "conventional_cell_ang": [[5.518, 0.0, 0.0], [0.0, 5.518, 0.0], [0.0, 0.0, 7.827]], "supercell_ang": [[-16.554, 0.0, 0.0], [0.0, 16.554, 0.0], [8.277, -8.277, -11.741]], "lowest_form": ["Br 0.00 0.00 0.00", "Ti -0.24 -0.03 2.40", "Ti -0.26 -0.02 -2.41", "O 1.83 -2.18 0.10", "Sr 2.85 0.08 -0.03", "O -1.66 -1.45 1.90", "O -1.67 -1.45 -1.91", "O 1.05 1.32 -2.39", "O 1.05 1.33 2.39", "Sr -0.30 2.92 -0.04", "O -1.69 1.31 2.06", "O -1.68 1.30 -2.08", "O 1.07 -1.41 -2.39", "O 1.07 -1.38 2.44", "Sr -0.49 -2.98 -0.04", "Sr -3.09 -0.04 -0.05", "O 2.25 2.52 0.02", "O -3.06 2.60 0.00", "Ti 2.48 2.74 1.91", "O -0.66 -0.20 4.12", "Ti 2.46 -2.74 1.99", "O -0.62 -0.21 -4.13", "Ti 2.45 -2.73 -2.09", "Ti 2.49 2.75 -2.05", "O -3.13 -2.87 0.01", "O 2.82 -3.21 -0.04", "Ti -2.98 2.70 1.92", "O 3.83 -1.44 -1.86"], "highest_saddle": ["Br 0.00 0.00 0.00", "O -1.16 -1.30 -0.95", "Ti -0.41 -0.59 2.29", "Ti -0.31 -0.49 -2.45", "O 1.06 0.83 2.21", "Sr -0.37 2.71 -0.13", "Sr 2.75 -0.65 -0.11", "O 1.08 0.89 -2.48", "O 1.08 -1.93 1.82", "O -1.69 0.78 2.26", "O 1.17 -1.85 -2.03", "O 2.29 1.98 -0.14", "O -1.64 0.82 -2.47", "O -1.65 -1.90 1.85", "Sr -3.27 -0.52 -0.01", "Sr -0.28 -3.40 -0.01", "O -2.85 2.02 -0.13", "Ti 2.36 2.18 1.90", "O -1.76 -2.05 -2.61", "Ti 2.38 2.20 -2.04", "O -0.20 -0.89 4.01", "O 1.09 3.62 1.75", "O 2.50 -3.37 -0.12", "Ti -3.09 2.25 1.91", "O -0.11 -0.82 -4.22", "Ti -3.08 2.22 -2.03", "O 1.11 3.64 -2.01", "O 3.84 0.82 1.87", "O -1.68 3.62 1.81", "O 3.82 0.80 -2.13", "Ti 2.40 -3.26 1.92", "O -2.99 -3.34 -0.15", "O -1.66 3.62 -2.07"]}, "notes_on_the_results": {"doubts": ["The lowest form's or the saddle's largest moves, in the smaller cell and then in HSE06, add up to over 0.8 Å, so HSE06's value is less sure."]}, "warnings_in_any_run_including_those_set_aside": {"cutoff_below_recommended": "The cutoff of 420 eV is below the recommended 500 eV.", "changed_orbitals": "An atom's p, d or f electrons moved to other orbitals or atoms between two SCF runs.", "neb_end_point": "The first end point is at least 0.045 eV higher than another geometry on the same side of the energy maximum, so the barrier from this end point is underestimated.", "barrier_in_doubt": "The path is highest at an end point, so it has no barrier, to the accuracy of force_tolerance.", "lost_moment": "An atom or the cell lost its initial magnetic moment."}, "run_times": ["a first look at one charge, with several r²SCAN relaxations side by side, in our DFT code (81 atoms): 202 s on 16 vCPUs (AMD EPYC).", "a stretch of the search, which is many r²SCAN relaxations and elastic bands, in our DFT code, 14 runs (81 to 271 atoms): 3,201 to 8,441 s each on 16 vCPUs (AMD EPYC, Intel Xeon).", "r²SCAN single point, in our DFT code, 2 runs (81 atoms): 21 to 22 s each on 16 vCPUs (AMD EPYC).", "r²SCAN single point, at the higher cutoff and on the finer mesh, in our DFT code, 7 runs (271 atoms): 335 to 403 s each on 16 vCPUs (AMD EPYC).", "relaxations in r²SCAN and then in HSE06, in our DFT code, 3 runs (81 atoms): 76 to 108 s each on 16 vCPUs (AMD EPYC).", "elastic bands in r²SCAN and then in HSE06, with their ends' relaxations, in our DFT code, 4 runs (81 atoms): 448 to 1,101 s each on 16 vCPUs (AMD EPYC, Intel Xeon).", "HSE06 single point, in our DFT code (81 atoms): 48 s on 16 vCPUs (AMD EPYC).", "r²SCAN single points that test a closed shell against spin-polarised states, in our DFT code, 2 runs (81 to 271 atoms): 50 to 726 s each on 16 vCPUs (AMD EPYC).", "r²SCAN and HSE06 single points that test a closed shell against spin-polarised states, in our DFT code (81 atoms): 196 s on 16 vCPUs (AMD EPYC)."]}